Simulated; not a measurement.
{"formula": "KCl2", "space_group": "C2/m", "property": "spin–orbit splittings at the band edges", "method": {"name": "r²SCAN with spin–orbit coupling", "program": "dft", "known_error": "In our tests on 11 semiconductors with no atom heavier than tellurium, r²SCAN's split-off energies were typically 5% under the measured ones (in Carrier and Wei, arXiv:cond-mat/0403409), while its gaps are usually too narrow, and its spin splittings have had only one test against measurement (Sakano et al., arXiv:1205.3005)."}, "notes": ["The bands, and so the gap, were made self-consistent with spin–orbit coupling, with no atom moved.", "The crystal has an inversion, which with time reversal keeps every level twofold, so no band's spins are split.", "Coordinates of k are in the reciprocal axes of the conventional cell.", "The remaining notes are on the crystal's structure and ground state.", "The gap of a halide in r²SCAN+rVV10 is typically 25 to 35% too narrow, by our tests."], "structure": {"cell": {"a": 19.704, "b": 4.308, "c": 4.395, "beta": 95.1}, "sites": [["K", "4i", 0.1616, 0, 0.2083], ["Cl", "4i", 0.3206, 0, 0.2895], ["Cl", "4i", 0.4518, 0, 0.0891]], "relaxed_in": "r²SCAN+rVV10", "starting_structure": "a calculated one from the Open Quantum Materials Database"}, "values": {"r²SCAN_gap_without_the_coupling_eV": 2.91, "r²SCAN_gap_with_the_coupling_eV": 2.9, "valence_top_at": "zone-boundary point k = (1, 0, 0)", "conduction_bottom_at": "zone-boundary point k = (1, 0, 0)", "valence_spin_splitting_meV": 0, "valence_spin_splitting_coefficient_α_eV_Å": 0, "conduction_spin_splitting_meV": 0, "conduction_spin_splitting_coefficient_α_eV_Å": 0}, "ground_state": {"method": "r²SCAN+rVV10", "program": "dft", "energy_above_hull_meV_per_atom": 23, "magnetic_order": "none"}, "notes_on_the_results": {"notes": ["Without the coupling, neither edge is a threefold level that lies clear of the other bands, so no split-off energy is given."]}, "run_times": {"this_property": ["r²SCAN single point, 2 runs (6 atoms): 7 s (60 k-points) and 11 s (243 k-points) on 4 vCPUs (Intel Xeon).", "r²SCAN single point with band energies, 3 runs (6 atoms, 60 k-points): from 9 s (bands at 111 k-points) to 11 s (bands at 15 k-points) on 4 vCPUs (Intel Xeon), summing to 29 s.", "r²SCAN+SOC single point with band energies (6 atoms, 60 k-points, with a search for the band edges over many further k-points): 12 s on 16 vCPUs (Intel Xeon).", "Together these used 6.3 vCPU-minutes."]}}